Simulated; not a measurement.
{"formula": "SrIn2As2", "space_group": "P6_3/mmc", "property": "the elastic constants, and the bulk, shear and Young's moduli", "method": {"name": "small strains, starting from the crystal as relaxed in optB88-vdW", "program": "VASP 6.6.1", "run_in": "optB88-vdW", "as_run": ["VASP strained the relaxed crystal, in optB88-vdW."], "in_general": "The cell is strained slightly along each independent direction, its atoms are relaxed, and the elastic constants are read from the stresses, in the ground state's own method and magnetic order. The moduli are Hill's means for a dense polycrystal at 0 K. They say how a perfect crystal gives at first, and nothing of when it yields or breaks. Our DFT code, VASP or ABINIT gives the forces and stresses, and our own scripts fit the constants to them. Outside our DFT code they also relax the atoms, and they correct VASP's stress for its cutoff."}, "notes": ["VASP strained the relaxed crystal, in optB88-vdW."], "structure": {"cell": {"a": 4.288, "c": 18.197}, "sites": [["Sr", "2a", 0, 0, 0], ["In", "4f", "1/3", "2/3", 0.1727], ["As", "4f", "1/3", "2/3", 0.6075]], "relaxed_in": "optB88-vdW", "starting_structure": "a calculated one from the Materials Project"}, "values": {"bulk_modulus_in_GPa": 46, "shear_modulus_in_GPa": 28, "Young's_modulus_in_GPa": 70}, "notes_on_the_results": {"notes": ["Elastic constants in GPa (atoms relaxed under strains of about 1%, x along a and y in the plane of a and b): C₁₁ = 85.5, C₁₂ = 25.1, C₁₃ = 26.3, C₃₃ = 83.8, C₄₄ = 26.5.", "A polycrystal, by Hill's mean: bulk modulus 45.6 GPa, shear modulus 28.4 GPa, Young's modulus 70.5 GPa, Poisson's ratio 0.24."]}, "run_times": {"this_calculation": ["The learned potential PET-OMat, finite-difference Hessian to precondition DFT's relaxation, 5 runs (10 atoms): 9 to 16 s each on 4 vCPUs, summing to 70 s.", "VASP, optB88-vdW relaxation in a fixed cell for the elastic constants, 5 runs (10 atoms, 784 k-points, 3 steps): 15 to 54 min each on 16 vCPUs (AMD EPYC), summing to 2.3 h.", "VASP, optB88-vdW single point for the elastic constants (10 atoms, 784 k-points): 7.1 min on 16 vCPUs (AMD EPYC).", "Together these used 40 vCPU-hours."]}}